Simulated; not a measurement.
{"formula": "C12H11Cl2HgNO3", "space_group": "P-1", "property": "electric field gradients and quadrupole couplings", "method": {"name": "r²SCAN+rVV10", "program": "dft", "known_error": "These runs use's own PAW data, which differ from the ground state's."}, "notes": ["The gradients are for atoms at rest. Vzz is the tensor's principal value of largest size. A coupling is the size of eQVzz/h, for the isotope's tabulated quadrupole moment Q (Stone, IAEA, INDC(NDS)-0833, 2021). A site's number counts its element's sites in the structure's order.", "Spin–orbit coupling is left out, which can move the gradients at and beside Hg. In our tests it moved some heavy elements' by next to nothing, and Bi's in Bi₂Se₃ by over half.", "We haven't compared a gradient at Hg with measurement, so the known error doesn't cover it.", "Our tests had no ²H, and no ¹⁴N in a molecule. Where water or a CH₃, NH₃ or NH₄ group turns, a measured coupling is an average, and can be far smaller.", "The remaining notes are on the crystal's structure and ground state.", "In a crystal of molecules, the gap in r²SCAN+rVV10 was typically 35 to 45% narrower than by G₀W₀ in our tests."], "caution": "Some of these results are doubtful; see the notes after them.", "values": {"sites": {"N": {"Vzz_1e21_V_per_m2": -6.79, "asymmetry": 0.11, "isotope": "14N", "quadrupole_coupling_size_MHz": 3.36, "highest_NQR_line_MHz": 2.61}, "H1": {"Vzz_1e21_V_per_m2": 2.66, "asymmetry": 0.1, "isotope": "2H", "quadrupole_coupling_size_MHz": 0.184, "highest_NQR_line_MHz": 0.143}, "H2": {"Vzz_1e21_V_per_m2": 2.74, "asymmetry": 0.05, "isotope": "2H", "quadrupole_coupling_size_MHz": 0.189, "highest_NQR_line_MHz": 0.144}, "H3": {"Vzz_1e21_V_per_m2": 2.44, "asymmetry": 0.09, "isotope": "2H", "quadrupole_coupling_size_MHz": 0.168, "highest_NQR_line_MHz": 0.13}, "H4": {"Vzz_1e21_V_per_m2": 2.61, "asymmetry": 0.09, "isotope": "2H", "quadrupole_coupling_size_MHz": 0.18, "highest_NQR_line_MHz": 0.139}, "H5": {"Vzz_1e21_V_per_m2": 2.72, "asymmetry": 0.08, "isotope": "2H", "quadrupole_coupling_size_MHz": 0.188, "highest_NQR_line_MHz": 0.145}, "H6": {"Vzz_1e21_V_per_m2": 2.71, "asymmetry": 0.09, "isotope": "2H", "quadrupole_coupling_size_MHz": 0.187, "highest_NQR_line_MHz": 0.145}, "H7": {"Vzz_1e21_V_per_m2": 2.47, "asymmetry": 0.1, "isotope": "2H", "quadrupole_coupling_size_MHz": 0.171, "highest_NQR_line_MHz": 0.133}, "H8": {"Vzz_1e21_V_per_m2": 2.67, "asymmetry": 0.08, "isotope": "2H", "quadrupole_coupling_size_MHz": 0.184, "highest_NQR_line_MHz": 0.142}, "H9": {"Vzz_1e21_V_per_m2": 2.72, "asymmetry": 0.06, "isotope": "2H", "quadrupole_coupling_size_MHz": 0.188, "highest_NQR_line_MHz": 0.144}, "H10": {"Vzz_1e21_V_per_m2": 2.64, "asymmetry": 0.04, "isotope": "2H", "quadrupole_coupling_size_MHz": 0.182, "highest_NQR_line_MHz": 0.139}, "H11": {"Vzz_1e21_V_per_m2": 2.65, "asymmetry": 0.08, "isotope": "2H", "quadrupole_coupling_size_MHz": 0.183, "highest_NQR_line_MHz": 0.141}, "Hg": {"Vzz_1e21_V_per_m2": -38.9, "asymmetry": 0.73, "Vzz_axis": "towards a neighbouring Cl", "isotope": "201Hg", "quadrupole_coupling_size_MHz": 364, "highest_NQR_line_MHz": 197}, "C1": {"Vzz_1e21_V_per_m2": 2.48, "asymmetry": 0.18}, "C2": {"Vzz_1e21_V_per_m2": -3.51, "asymmetry": 0.33}, "C3": {"Vzz_1e21_V_per_m2": 3.26, "asymmetry": 0.27}, "C4": {"Vzz_1e21_V_per_m2": -1.94, "asymmetry": 0.99}, "C5": {"Vzz_1e21_V_per_m2": 3.08, "asymmetry": 0.32}, "C6": {"Vzz_1e21_V_per_m2": 3.04, "asymmetry": 0.25}, "C7": {"Vzz_1e21_V_per_m2": 4.14, "asymmetry": 0.2}, "C8": {"Vzz_1e21_V_per_m2": 3.57, "asymmetry": 0.58}, "C9": {"Vzz_1e21_V_per_m2": 3.75, "asymmetry": 0.86}, "C10": {"Vzz_1e21_V_per_m2": 4.32, "asymmetry": 0.15}, "C11": {"Vzz_1e21_V_per_m2": 3.05, "asymmetry": 0.19}, "C12": {"Vzz_1e21_V_per_m2": 5.34, "asymmetry": 0.02}, "O1": {"Vzz_1e21_V_per_m2": 17.2, "asymmetry": 0.78, "isotope": "17O", "quadrupole_coupling_size_MHz": 10.6, "highest_NQR_line_MHz": 2.92}, "O2": {"Vzz_1e21_V_per_m2": -13.8, "asymmetry": 0.04, "isotope": "17O", "quadrupole_coupling_size_MHz": 8.56, "highest_NQR_line_MHz": 2.57}, "O3": {"Vzz_1e21_V_per_m2": 15.1, "asymmetry": 0.41, "isotope": "17O", "quadrupole_coupling_size_MHz": 9.32, "highest_NQR_line_MHz": 2.71}, "Cl1": {"Vzz_1e21_V_per_m2": 19.3, "asymmetry": 0.19, "isotope": "35Cl", "quadrupole_coupling_size_MHz": 38.2, "highest_NQR_line_MHz": 19.2}, "Cl2": {"Vzz_1e21_V_per_m2": 19.9, "asymmetry": 0.02, "isotope": "35Cl", "quadrupole_coupling_size_MHz": 39.3, "highest_NQR_line_MHz": 19.7}}}, "structure": {"cell": {"a": 7.047, "b": 9.527, "c": 10.587, "alpha": 72.25, "beta": 76.83, "gamma": 72.54}, "sites": [["N", "2i", 0.1427, 0.1096, 0.076], ["H", "2i", 0.0932, 0.2167, 0.5498], ["H", "2i", 0.0915, 0.5612, 0.3617], ["H", "2i", 0.1683, 0.0219, 0.477], ["H", "2i", 0.2525, 0.2437, 0.9008], ["H", "2i", 0.2979, 0.5924, 0.1378], ["H", "2i", 0.2977, 0.3138, 0.6808], ["H", "2i", 0.3504, 0.9876, 0.5802], ["H", "2i", 0.3563, 0.4237, 0.5142], ["H", "2i", 0.4292, 0.0291, 0.7937], ["H", "2i", 0.4177, 0.7649, 0.9252], ["H", "2i", 0.4826, 0.6146, 0.365], ["Hg", "2i", 0.0277, 0.3335, 0.1714], ["C", "2i", -0.0018, 0.8009, 0.3523], ["C", "2i", 0.012, 0.9448, 0.2779], ["C", "2i", 0.1034, 0.6738, 0.3013], ["C", "2i", 0.1317, 0.9669, 0.1489], ["C", "2i", 0.2181, 0.6901, 0.177], ["C", "2i", 0.2325, 0.8369, 0.0981], ["C", "2i", 0.2332, 0.9431, 0.565], ["C", "2i", 0.2463, 0.1278, 0.9537], ["C", "2i", 0.3245, 0.7896, 0.5365], ["C", "2i", 0.3407, 0.8615, 0.967], ["C", "2i", 0.346, 0.0069, 0.8943], ["C", "2i", 0.4179, 0.3415, 0.6008], ["O", "2i", 0.087, 0.9265, 0.6811], ["O", "2i", 0.269, 0.6752, 0.5956], ["O", "2i", 0.4742, 0.7999, 0.4343], ["Cl", "2i", 0.2636, 0.5054, 0.9214], ["Cl", "2i", 0.2935, 0.2671, 0.2999]], "relaxed_in": "r²SCAN+rVV10", "starting_structure": "a measured one from the Crystallography Open Database"}, "ground_state": {"method": "r²SCAN+rVV10", "program": "dft", "energy_above_hull_meV_per_atom": 239, "magnetic_order": "none"}, "notes_on_the_results": {"notes": ["Where the asymmetry is near 1, Vzz's sign and axis say little.", "The remaining notes are on the crystal's structure and ground state.", "Its volume ends 5% smaller than in the measured structure from which it began. The calculation leaves out thermal and zero-point expansion."]}, "run_times": {"this_property": ["r²SCAN+rVV10 single point with electric field gradients (60 atoms, 72 k-points): 89 s on 4 vCPUs (Intel Xeon)."]}}